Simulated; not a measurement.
{"series": "Permittivity and gap: rutile TiO₂ with 1 Er for Ti in 8 formula units, made neutral, in the lowest arrangement found, stress-free", "what_changes": "what makes it neutral", "about": "These values are gathered from the members' own records, and the series may have further members that aren't given here. A pair of members is compared in the methods that have both. The methods disagree on it if two put it in opposite orders, each by more than any stated margin, and it's otherwise too close to tell if one is within that margin. Signs are counted likewise. A percentage is null where the mean size is within the margin. Agreement between methods doesn't show that they're right.", "quantities": [{"quantity": "1000 over the mean static permittivity", "methods_and_checks": ["DFT in VASP at 0 K, in small ordered cells, from structures that the learned potential PET-MAD proposed. Each functional has its own relaxations. A ferroelectric cell's permittivity is that of one frozen domain. So a dopant or strain that makes it more polar can lower it here, and yet raise it at room temperature, by bringing the Curie point nearer. No such permittivity has a check against measurements. Of the checks against measurements that bear on such cells, r²SCAN+rVV10 passed 1 and missed 3, as the members' records say. It missed the check of changes with doping and alloying. A doped cell is one arrangement in one shape of cell, either of which can decide the sign of a change. Undoped rutile TiO₂ is much too soft here. Its permittivity in r²SCAN+rVV10 is about 270 along a and 440 along c, against a measured 90 and 167 at room temperature, and 115 and 251 at 4 K (Samara and Peercy). So it probably turns polar too readily with strain or dopants. In PBEsol even the stress-free crystal distorts, by its vibration at (½, ½, ¼), which the real one doesn't."]}, {"quantity": "the permittivity between fields of ±1 MV/cm along the most polarisable axis", "methods_and_checks": ["DFT in VASP at 0 K, in small ordered cells, from structures that the learned potential PET-MAD proposed. Each functional has its own relaxations. Of the checks against measurements that bear on such cells, r²SCAN+rVV10 passed none and missed 1, as the members' records say. A doped cell is one arrangement in one shape of cell, either of which can decide the sign of a change."], "agreement": {"all methods": {"on_each_pair's_order": {"agree": 1, "disagree": 2}}, "LDA against r²SCAN+rVV10": {"on_each_pair's_order": {"agree": 3, "disagree": 0}, "mean_difference": -8.37, "mean_absolute_difference_as_percent_of_the_mean_size": 8.8}}}, {"quantity": "the gap, in eV", "methods_and_checks": ["DFT in VASP at 0 K, in small ordered cells, from structures that the learned potential PET-MAD proposed. Each functional has its own relaxations, but for the hybrids and any G₀W₀, which are on the r²SCAN+rVV10 structures. Of the checks against measurements that bear on such cells, HSE06 passed 1 and missed none, as the members' records say. A doped cell is one arrangement in one shape of cell, either of which can decide the sign of a change."], "agreement": {"margin": 0.02, "all methods": {"on_each_pair's_order": {"agree": 3, "disagree": 0}}, "LDA against r²SCAN+rVV10": {"on_each_pair's_order": {"agree": 3, "disagree": 0}, "mean_difference": -0.403, "mean_absolute_difference_as_percent_of_the_mean_size": 16.1}, "HSE06 against r²SCAN+rVV10": {"on_each_pair's_order": {"agree": 3, "disagree": 0}, "mean_difference": 1.19, "mean_absolute_difference_as_percent_of_the_mean_size": 47.7}, "dielectric-dependent hybrid against r²SCAN+rVV10": {"on_each_pair's_order": {"agree": 3, "disagree": 0}, "mean_difference": 1.01, "mean_absolute_difference_as_percent_of_the_mean_size": 40.4}}}]}